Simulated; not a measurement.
{"formula": "TiCuAg", "space_group": "P4/nmm", "property": "orbital make-up of the electronic states", "method": {"name": "r²SCAN, with Löwdin's projections of the states", "program": "our DFT code", "known_error": "In our tests on 61 crystals, our DFT code and VASP agreed within 0.05 eV on a centre and 1 point on a share nine times in ten, but another choice of orbitals often changes a share by 10 to 60% of itself, and typically moves a centre by 0.1 eV, or by 0.3 for an early metal's d and 0.7 for a metal's p."}, "notes": ["Our DFT code projects the states on free atoms' orbitals, made orthogonal by Löwdin's method, and our own script averages over energy, so counts and shares are approximate.", "A shell's centre is the mean energy of the middle 80% of its filled states, over all its element's atoms, and its marks are the means around their 10% and 90% points. Its count includes its share of the bonds, so a formally empty shell has one too.", "Energies are from the Fermi level, and states are counted down to −12 eV, or −17 for Ti 3d. A shell may have gaps between its marks, so its centre is a mean and needn't be a level. Weight in a distant band can pull a mark far out, and the centre too.", "Densities of states are of both spins, and are converged to about 5%, except beside narrow peaks and in dips. Those at the Fermi level are averaged over about 0.1 eV, so beside a steep edge they take in its tail."], "caution": "Some of these results are doubtful; see the notes after them.", "values": {"filled_shells": {"Ti 3d": {"electrons_per_atom": 3.0, "centre_eV": -1.55, "lower_mark_eV": -3.6, "upper_mark_eV": -0.5}, "Cu 3d": {"electrons_per_atom": 9.7, "centre_eV": -3.19, "lower_mark_eV": -4.3, "upper_mark_eV": -2.3}, "Ag 4d": {"electrons_per_atom": 9.9, "centre_eV": -4.88, "lower_mark_eV": -6.1, "upper_mark_eV": -3.2}}, "states_at_the_fermi_level_per_eV_per_atom": 0.31, "mean_states_per_eV_per_atom_in_ranges_from_the_fermi_level": {"−1.5 to 0 eV": 0.68, "−0.3 to 0 eV": 0.32, "0 to 0.3 eV": 0.41, "0 to 1.5 eV": 0.83}, "shares_at_the_fermi_level_percent": {"Ti 3d": 40, "Cu 3d": 4, "Ag 4d": 3, "the rest": 52}, "states_at_the_fermi_level_per_eV_per_atom_of_its_element": {"Ti 3d": 0.38, "Cu 3d": 0.038, "Ag 4d": 0.033}}, "structure": {"origin_choice": 2, "cell": {"a": 2.939, "c": 10.625}, "sites": [["Ti", "2c", 0.25, 0.25, 0.0881], ["Cu", "2c", 0.25, 0.25, 0.757], ["Ag", "2c", 0.25, 0.25, 0.4041]], "relaxed_in": "r²SCAN", "starting_structure": "a calculated one from the Alexandria database"}, "ground_state": {"method": "r²SCAN", "program": "our DFT code", "energy_above_hull_meV_per_atom": 69, "magnetic_order": "none"}, "notes_on_the_results": {"notes": ["Within 1.5 eV of the Fermi level the density of states, per eV and atom and averaged over about 0.1 eV, is highest (1.35) at +1.20 eV. Within 1.5 eV of the Fermi level it is lowest (0.30) at −0.05 eV.", "The rest of the states lies in shells that aren't named, such as most elements' outer s, or in no orbital, as between the atoms. At the Fermi level it is so large that the named shells are a poor description. Most metals' empty p shells aren't projected on, so their neighbours' counts and shares take in part of that weight."]}, "run_times": {"this_property": ["Our DFT code, r²SCAN single point with density of states (6 atoms, 576 k-points, 3,388-point k-mesh for the density of states): 36 s on 4 vCPUs (AMD EPYC)."]}}